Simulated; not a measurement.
{"formula": "MnCoIr2", "space_group": "I-4m2", "property": "electric field gradients and quadrupole couplings", "method": {"name": "r²SCAN", "program": "dft", "known_error": "These runs use the DFT code's usual PAW data, as the ground state did."}, "notes": ["The gradients are for atoms at rest. Vzz is the tensor's principal value of largest size. A coupling is the size of eQVzz/h, for the isotope's tabulated quadrupole moment Q (Stone, IAEA, INDC(NDS)-0833, 2021). A site's number counts its element's sites in the structure's order.", "Spin–orbit coupling is left out, which can move the gradients at and beside Ir. In our tests it moved some heavy elements' by next to nothing, and Bi's in Bi₂Se₃ by over half.", "The gradients are those of the magnetic state, whose order, uneven filling of the orbitals or slight distortion can give a site a gradient or an asymmetry that the structure's symmetry forbids. Where it makes a site's atoms differ, the largest is given. An NQR line leaves out the hyperfine field of that order, which would split it.", "The remaining notes are on the crystal's structure and ground state.", "r²SCAN puts the magnetic metals Cr, Fe and Co too low in energy beside many of their compounds, so one that has been made can seem unstable, most of all where that element is among its competing phases.", "A non-collinear magnetic order, of which none was calculated, may be lower.", "r²SCAN can give a metal moments that are too large, or that the real one lacks, and can choose the wrong order."], "caution": "Some of these results are doubtful; see the notes after them.", "values": {"sites": {"Mn": {"Vzz_1e21_V_per_m2": -0.84, "asymmetry": 0.32, "isotope": "55Mn", "quadrupole_coupling_size_MHz": 6.7, "highest_NQR_line_MHz": 1.97}, "Co": {"Vzz_1e21_V_per_m2": 1.84, "asymmetry": 0.52, "isotope": "59Co", "quadrupole_coupling_size_MHz": 18.7, "highest_NQR_line_MHz": 3.9}, "Ir1": {"Vzz_1e21_V_per_m2": 7.69, "asymmetry": 0.46, "Vzz_axis": "at right angles to c", "isotope": "191Ir", "quadrupole_coupling_size_MHz": 152, "highest_NQR_line_MHz": 78.5}, "Ir2": {"Vzz_1e21_V_per_m2": 5.59, "asymmetry": 0.29, "Vzz_axis": "at right angles to c", "isotope": "191Ir", "quadrupole_coupling_size_MHz": 110, "highest_NQR_line_MHz": 56.0}}}, "structure": {"cell": {"a": 3.701, "c": 7.702}, "sites": [["Mn", "2a", 0, 0, 0], ["Co", "2c", 0, 0.5, 0.25], ["Ir", "2b", 0, 0, 0.5], ["Ir", "2d", 0, 0.5, 0.75]], "relaxed_in": "r²SCAN", "starting_structure": "a calculated one from the Alexandria database"}, "ground_state": {"method": "r²SCAN", "program": "dft", "energy_above_hull_meV_per_atom": 119, "magnetic_order": "antiferromagnetic"}, "notes_on_the_results": {"notes": ["By Löwdin's projections in the DFT code, Ir1's d orbitals hold 8.03 electrons, and dxy + dx²−y² − (dxz + dyz)/2 − dz² is −0.04, with z along the axis of Vzz; Ir2's d orbitals hold 8.02 electrons, and dxy + dx²−y² − (dxz + dyz)/2 − dz² is −0.05, with z along the axis of Vzz. These counts move charge from anions to cations, so they compare only between sites with like neighbours, and to about 0.03 electron. A positive imbalance makes Vzz more positive, but uneven p orbitals, which aren't counted, often outweigh it.", "The gradient at Ir1 and Ir2 is less sure than the known error says.", "At Mn and Co, a coarser mesh of k-points may change the gradient by up to a quarter, or by 0.04 × 10²¹ V/m² where it is small.", "The remaining notes are on the crystal's structure and ground state.", "In its magnetic order, a distortion strains the crystal by up to 2.2% and shifts atoms by up to 0.03 Å, which is averaged out in the structure that is given."]}, "run_times": {"this_property": ["r²SCAN single point with electric field gradients (8 atoms, 3,762 k-points, spin-polarised): 61 s on 16 vCPUs (Intel Xeon).", "r²SCAN single point with electric field gradients on a coarser k-mesh as a check (8 atoms, 1,716 k-points, spin-polarised): 60 s on 16 vCPUs (Intel Xeon).", "r²SCAN single point (8 atoms, 880 k-points, spin-polarised): 63 s on 16 vCPUs (AMD EPYC).", "Together these used 49 vCPU-minutes."]}}